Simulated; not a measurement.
{"material": "MgS/GaAs₀.₈₁₂₅Sb₀.₁₈₇₅ on GaAs(110)", "family": "junctions between semiconductors of different families", "design": {"substrate": "GaAs", "face": "110", "first": "MgS", "second": "GaAs0.8125Sb0.1875"}, "junction": "MgS/GaAs₀.₈₁₂₅Sb₀.₁₈₇₅ on GaAs(110)", "substrate": "GaAs", "face": "110", "method": "VASP. Each layer is strained to the substrate's lattice and relaxed in r²SCAN+rVV10. Its band edges are HSE06's, plus the shift that spin–orbit coupling gives the valence edge in r²SCAN. A superlattice of the two, relaxed in r²SCAN, lines them up. An alloy's conduction edge is the centre of its lowest unfolded valley. Its valence edge comes from the centre of its cell's three top levels, split again by the standard three-band formula, with its parents' calculated splitting under this strain and the cell's own strength of spin–orbit coupling.", "check_against_measurements": {"summary": "Against 14 measured junctions between families, the barrier for holes missed by 0.38 eV on average and by up to 0.75. Ten have germanium or its tin alloy as one side, six of them from one laboratory, and all ten steps came out too large in size. Only two join a III–V to a II–VI, and both came out about 0.2 eV too small. The other two, with silicon and copper chloride, came out 0.6 eV too small, and silicon-rich layers were left out of these rules after that was seen. Ten were measured on (001), where the offset depends on the interface's make-up, and all were calculated on (110). Barriers for electrons missed by 0.34 on average, their changes were no better than predicting none, and the gaps weren't scored.", "properties": {"barrier for holes": {"bar": "missed, with values 0.38 eV off on average against a bar of 0.34, though its error in a change is 0.17 where predicting no change has 0.49", "least_change_taken_as_resolved": "0.65 eV"}}, "failed": {"barrier for electrons": "an error in a change of 0.34 eV, against a bar of 0.17 and 0.33 for predicting no change"}}, "limits": "The atoms are at rest and the interfaces abrupt. Each layer is taken as coherent and uniform, whether or not it could be grown so. This method's gaps are mostly too small, by up to about 0.3 eV in cubic III–V compounds, 0.5 in cubic II–VI ones and 0.9 in ZnO, so it can close a narrow gap that is really open. Real interfaces between families mix and dope each other, which is left out. Against the centre of the top levels in cells of 256 atoms, in r²SCAN without spin–orbit coupling, an alloy's valence edge was mostly within 0.04 eV, but up to 0.12 too low in alloys of very unlike anions, whose highest, partly localised level lay up to 0.18 above it. The small cell also mixes the valleys, so the conduction edge can lie 0.3 eV above the cell's lowest level, and is then uncertain by about 0.1.", "definition": "A barrier is the step in energy that a carrier meets in passing from the first layer into the second, as the mean of the superlattice's two interfaces. For electrons it is the second layer's conduction edge less the first's, and for holes the first layer's valence edge less the second's.", "barriers_eV": {"HSE06": {"electrons": -0.498, "holes": -2.895}, "HSE06 with spin–orbit coupling": {"electrons": -0.498, "holes": -2.993}}, "alignment_as_calculated": "of type I, with both carriers in the second layer, though its smaller barrier is near enough to zero for the method's error to change the type", "first_layer": {"material": "MgS", "cell": "four atoms", "unstrained_a_by_Vegards_law_A": 5.647, "mean_strain_in_plane_percent": 0.07, "strain_along_growth_axis_percent": -0.15, "mean_tensile_stress_in_plane_GPa": -0.1, "mean_bond_lengths_A": {"Mg–S": 2.445}, "band_gap_eV": {"HSE06": 4.554, "HSE06 with spin–orbit coupling": 4.532}, "HSE06_valleys_above_conduction_edge_eV": {"Γ": [0.0], "X": [0.29, 0.29, 0.29], "Δ": [0.49, 0.49, 0.5], "L": [1.71, 1.71, 1.72, 1.72]}, "r2SCAN_splitting_of_top_two_valence_bands_eV": 0.009, "structure_before_relaxing": {"cell_A": [[3.996, 0.0, 0.0], [0.0, 5.651, 0.0], [0.0, 0.0, 3.991]], "symbols": ["Mg", "S", "Mg", "S"], "positions_A": [[0.0, 0.0, 0.998], [0.0, 1.413, 2.994], [1.998, 2.826, 2.994], [1.998, 4.238, 0.998]]}, "structure_after_relaxing": {"cell_A": [[3.996, 0.0, 0.0], [0.0, 5.651, 0.0], [0.0, 0.0, 3.987]], "symbols": ["Mg", "S", "Mg", "S"], "positions_A": [[-0.0, -0.001, 0.997], [0.0, 1.414, 2.99], [1.998, 2.824, 2.99], [1.998, 4.239, 0.997]]}}, "second_layer": {"material": "GaAs0.8125Sb0.1875", "cell": "one special quasirandom structure of 32 atoms", "unstrained_a_by_Vegards_law_A": 5.737, "mean_strain_in_plane_percent": -1.5, "strain_along_growth_axis_percent": 0.95, "mean_tensile_stress_in_plane_GPa": -2.4, "mean_bond_lengths_A": {"Ga–As": 2.444, "Ga–Sb": 2.577}, "band_gap_eV": {"HSE06": 1.161, "HSE06 with spin–orbit coupling": 1.042}, "HSE06_valleys_above_conduction_edge_eV": {"Γ": [0.0], "L": [0.41, 0.41, 0.16, 0.16], "Δ": [0.58, 0.58, 0.37], "X": [0.66, 0.66, 0.4]}, "splitting_of_top_two_valence_bands_from_its_parents_under_this_strain_eV": 0.105, "small_cells_own_highest_level_above_the_valence_edge_eV": 0.067, "structure_before_relaxing": {"cell_A": [[7.992, 0.0, 0.0], [0.0, 11.302, 0.0], [0.0, 0.0, 8.187]], "symbols": ["Ga", "As", "Ga", "As", "Ga", "As", "Ga", "As", "Ga", "As", "Ga", "As", "Ga", "As", "Ga", "Sb", "Ga", "As", "Ga", "As", "Ga", "As", "Ga", "Sb", "Ga", "As", "Ga", "As", "Ga", "As", "Ga", "Sb"], "positions_A": [[0.0, 0.0, 1.023], [0.0, 1.413, 3.07], [1.998, 2.826, 3.07], [1.998, 4.238, 1.023], [0.0, 0.0, 5.117], [0.0, 1.413, 7.164], [1.998, 2.826, 7.164], [1.998, 4.238, 5.117], [0.0, 5.651, 1.023], [0.0, 7.064, 3.07], [1.998, 8.476, 3.07], [1.998, 9.889, 1.023], [0.0, 5.651, 5.117], [0.0, 7.064, 7.164], [1.998, 8.476, 7.164], [1.998, 9.889, 5.117], [3.996, 0.0, 1.023], [3.996, 1.413, 3.07], [5.994, 2.826, 3.07], [5.994, 4.238, 1.023], [3.996, 0.0, 5.117], [3.996, 1.413, 7.164], [5.994, 2.826, 7.164], [5.994, 4.238, 5.117], [3.996, 5.651, 1.023], [3.996, 7.064, 3.07], [5.994, 8.476, 3.07], [5.994, 9.889, 1.023], [3.996, 5.651, 5.117], [3.996, 7.064, 7.164], [5.994, 8.476, 7.164], [5.994, 9.889, 5.117]]}, "structure_after_relaxing": {"cell_A": [[7.992, 0.0, 0.0], [0.0, 11.302, 0.0], [0.0, 0.0, 8.191]], "symbols": ["Ga", "As", "Ga", "As", "Ga", "As", "Ga", "As", "Ga", "As", "Ga", "As", "Ga", "As", "Ga", "Sb", "Ga", "As", "Ga", "As", "Ga", "As", "Ga", "Sb", "Ga", "As", "Ga", "As", "Ga", "As", "Ga", "Sb"], "positions_A": [[0.012, -0.02, 1.024], [0.015, 1.429, 3.021], [1.998, 2.86, 3.051], [1.998, 4.226, 1.024], [-0.002, 0.172, 5.119], [0.015, 1.429, 7.218], [1.998, 2.86, 7.187], [1.998, 4.229, 5.119], [0.007, 5.614, 1.024], [0.017, 7.027, 3.025], [1.998, 8.437, 2.965], [1.998, 9.88, 1.024], [0.087, 5.73, 5.119], [0.017, 7.027, 7.213], [1.998, 8.437, 7.274], [1.998, 9.881, 5.119], [3.984, -0.02, 1.024], [3.981, 1.429, 3.021], [5.994, 2.789, 2.964], [5.994, 4.234, 1.024], [3.998, 0.172, 5.119], [3.981, 1.429, 7.218], [5.994, 2.789, 7.274], [5.994, 4.224, 5.119], [3.989, 5.614, 1.024], [3.979, 7.027, 3.025], [5.994, 8.41, 2.981], [5.994, 9.872, 1.024], [3.909, 5.73, 5.119], [3.979, 7.027, 7.213], [5.994, 8.41, 7.257], [5.994, 9.877, 5.119]]}}, "superlattice_before_relaxing": {"cell_A": [[7.992, 0.0, 0.0], [0.0, 11.302, 0.0], [0.0, 0.0, 32.329]], "symbols": ["Mg", "S", "Mg", "S", "Mg", "S", "Mg", "S", "Mg", "S", "Mg", "S", "Mg", "S", "Mg", "S", "Mg", "S", "Mg", "S", "Mg", "S", "Mg", "S", "Mg", "S", "Mg", "S", "Mg", "S", "Mg", "S", "Mg", "S", "Mg", "S", "Mg", "S", "Mg", "S", "Mg", "S", "Mg", "S", "Mg", "S", "Mg", "S", "Mg", "S", "Mg", "S", "Mg", "S", "Mg", "S", "Mg", "S", "Mg", "S", "Mg", "S", "Mg", "S", "Ga", "As", "Ga", "As", "Ga", "As", "Ga", "As", "Ga", "As", "Ga", "As", "Ga", "As", "Ga", "Sb", "Ga", "As", "Ga", "As", "Ga", "As", "Ga", "Sb", "Ga", "As", "Ga", "As", "Ga", "As", "Ga", "Sb", "Ga", "As", "Ga", "As", "Ga", "As", "Ga", "As", "Ga", "As", "Ga", "As", "Ga", "As", "Ga", "Sb", "Ga", "As", "Ga", "As", "Ga", "As", "Ga", "Sb", "Ga", "As", "Ga", "As", "Ga", "As", "Ga", "Sb"], "positions_A": [[0.0, 11.301, 0.997], [0.0, 1.414, 2.99], [1.998, 2.824, 2.99], [1.998, 4.239, 0.997], [0.0, 11.301, 4.984], [0.0, 1.414, 6.977], [1.998, 2.824, 6.977], [1.998, 4.239, 4.984], [0.0, 11.301, 8.971], [0.0, 1.414, 10.964], [1.998, 2.824, 10.964], [1.998, 4.239, 8.971], [0.0, 11.301, 12.958], [0.0, 1.414, 14.951], [1.998, 2.824, 14.951], [1.998, 4.239, 12.958], [0.0, 5.65, 0.997], [0.0, 7.065, 2.99], [1.998, 8.475, 2.99], [1.998, 9.89, 0.997], [0.0, 5.65, 4.984], [0.0, 7.065, 6.977], [1.998, 8.475, 6.977], [1.998, 9.89, 4.984], [0.0, 5.65, 8.971], [0.0, 7.065, 10.964], [1.998, 8.475, 10.964], [1.998, 9.89, 8.971], [0.0, 5.65, 12.958], [0.0, 7.065, 14.951], [1.998, 8.475, 14.951], [1.998, 9.89, 12.958], [3.996, 11.301, 0.997], [3.996, 1.414, 2.99], [5.994, 2.824, 2.99], [5.994, 4.239, 0.997], [3.996, 11.301, 4.984], [3.996, 1.414, 6.977], [5.994, 2.824, 6.977], [5.994, 4.239, 4.984], [3.996, 11.301, 8.971], [3.996, 1.414, 10.964], [5.994, 2.824, 10.964], [5.994, 4.239, 8.971], [3.996, 11.301, 12.958], [3.996, 1.414, 14.951], [5.994, 2.824, 14.951], [5.994, 4.239, 12.958], [3.996, 5.65, 0.997], [3.996, 7.065, 2.99], [5.994, 8.475, 2.99], [5.994, 9.89, 0.997], [3.996, 5.65, 4.984], [3.996, 7.065, 6.977], [5.994, 8.475, 6.977], [5.994, 9.89, 4.984], [3.996, 5.65, 8.971], [3.996, 7.065, 10.964], [5.994, 8.475, 10.964], [5.994, 9.89, 8.971], [3.996, 5.65, 12.958], [3.996, 7.065, 14.951], [5.994, 8.475, 14.951], [5.994, 9.89, 12.958], [0.012, 11.282, 16.972], [0.015, 1.429, 18.969], [1.998, 2.86, 18.999], [1.998, 4.226, 16.972], [7.99, 0.172, 21.067], [0.015, 1.429, 23.166], [1.998, 2.86, 23.135], [1.998, 4.229, 21.067], [0.007, 5.614, 16.972], [0.017, 7.027, 18.973], [1.998, 8.437, 18.913], [1.998, 9.88, 16.972], [0.087, 5.73, 21.067], [0.017, 7.027, 23.161], [1.998, 8.437, 23.221], [1.998, 9.881, 21.067], [3.984, 11.282, 16.972], [3.981, 1.429, 18.969], [5.994, 2.789, 18.912], [5.994, 4.234, 16.972], [3.998, 0.172, 21.067], [3.981, 1.429, 23.165], [5.994, 2.789, 23.222], [5.994, 4.224, 21.067], [3.989, 5.614, 16.972], [3.979, 7.027, 18.973], [5.994, 8.41, 18.929], [5.994, 9.872, 16.972], [3.909, 5.73, 21.067], [3.979, 7.027, 23.161], [5.994, 8.41, 23.205], [5.994, 9.877, 21.067], [0.012, 11.282, 25.162], [0.015, 1.429, 27.159], [1.998, 2.86, 27.19], [1.998, 4.226, 25.162], [7.99, 0.172, 29.258], [0.015, 1.429, 31.356], [1.998, 2.86, 31.325], [1.998, 4.229, 29.258], [0.007, 5.614, 25.162], [0.017, 7.027, 27.164], [1.998, 8.437, 27.103], [1.998, 9.88, 25.162], [0.087, 5.73, 29.258], [0.017, 7.027, 31.352], [1.998, 8.437, 31.412], [1.998, 9.881, 29.258], [3.984, 11.282, 25.162], [3.981, 1.429, 27.159], [5.994, 2.789, 27.103], [5.994, 4.234, 25.162], [3.998, 0.172, 29.258], [3.981, 1.429, 31.356], [5.994, 2.789, 31.413], [5.994, 4.224, 29.258], [3.989, 5.614, 25.162], [3.979, 7.027, 27.164], [5.994, 8.41, 27.12], [5.994, 9.872, 25.162], [3.909, 5.73, 29.258], [3.979, 7.027, 31.352], [5.994, 8.41, 31.396], [5.994, 9.877, 29.258]]}, "superlattice_after_relaxing": {"cell_A": [[7.992, 0.0, 0.0], [0.0, 11.302, 0.0], [0.0, 0.0, 32.329]], "symbols": ["Mg", "S", "Mg", "S", "Mg", "S", "Mg", "S", "Mg", "S", "Mg", "S", "Mg", "S", "Mg", "S", "Mg", "S", "Mg", "S", "Mg", "S", "Mg", "S", "Mg", "S", "Mg", "S", "Mg", "S", "Mg", "S", "Mg", "S", "Mg", "S", "Mg", "S", "Mg", "S", "Mg", "S", "Mg", "S", "Mg", "S", "Mg", "S", "Mg", "S", "Mg", "S", "Mg", "S", "Mg", "S", "Mg", "S", "Mg", "S", "Mg", "S", "Mg", "S", "Ga", "As", "Ga", "As", "Ga", "As", "Ga", "As", "Ga", "As", "Ga", "As", "Ga", "As", "Ga", "Sb", "Ga", "As", "Ga", "As", "Ga", "As", "Ga", "Sb", "Ga", "As", "Ga", "As", "Ga", "As", "Ga", "Sb", "Ga", "As", "Ga", "As", "Ga", "As", "Ga", "As", "Ga", "As", "Ga", "As", "Ga", "As", "Ga", "Sb", "Ga", "As", "Ga", "As", "Ga", "As", "Ga", "Sb", "Ga", "As", "Ga", "As", "Ga", "As", "Ga", "Sb"], "positions_A": [[0.005, 11.175, 1.002], [0.0, 1.244, 3.029], [1.998, 2.644, 2.981], [1.998, 4.103, 0.995], [0.001, 11.14, 5.019], [0.001, 1.263, 7.002], [1.998, 2.673, 6.978], [1.998, 4.074, 4.973], [0.001, 11.151, 8.995], [0.001, 1.259, 10.992], [1.998, 2.67, 10.957], [1.998, 4.088, 8.969], [0.0, 11.137, 12.987], [-0.002, 1.271, 14.992], [1.998, 2.692, 14.948], [1.998, 4.085, 12.94], [0.001, 5.512, 1.039], [-0.003, 6.906, 3.045], [1.998, 8.296, 3.026], [1.998, 9.749, 1.051], [0.0, 5.485, 5.022], [0.0, 6.911, 7.004], [1.998, 8.32, 6.988], [1.998, 9.734, 5.0], [0.0, 5.497, 8.995], [0.001, 6.907, 10.992], [1.998, 8.315, 10.944], [1.998, 9.743, 8.968], [-0.0, 5.485, 12.988], [-0.002, 6.934, 14.982], [1.998, 8.349, 14.906], [1.998, 9.742, 12.909], [3.991, 11.175, 1.002], [3.995, 1.244, 3.029], [5.994, 2.638, 3.026], [5.994, 4.097, 1.06], [3.995, 11.14, 5.019], [3.995, 1.263, 7.002], [5.994, 2.668, 6.988], [5.994, 4.079, 4.999], [3.995, 11.151, 8.995], [3.995, 1.259, 10.992], [5.994, 2.665, 10.944], [5.994, 4.091, 8.968], [3.996, 11.137, 12.987], [3.997, 1.271, 14.992], [5.994, 2.692, 14.907], [5.994, 4.088, 12.911], [3.995, 5.512, 1.039], [3.999, 6.906, 3.045], [5.994, 8.308, 3.007], [5.994, 9.742, 1.008], [3.995, 5.485, 5.022], [3.995, 6.911, 7.004], [5.994, 8.321, 6.984], [5.994, 9.735, 4.992], [3.996, 5.497, 8.995], [3.995, 6.907, 10.992], [5.994, 8.316, 10.949], [5.994, 9.742, 8.969], [3.996, 5.485, 12.988], [3.998, 6.934, 14.982], [5.994, 8.363, 14.931], [5.994, 9.741, 12.92], [0.01, 11.356, 17.067], [0.017, 1.615, 18.96], [1.998, 3.057, 19.006], [1.998, 4.329, 16.942], [7.99, 0.334, 21.046], [0.016, 1.595, 23.142], [1.998, 3.028, 23.136], [1.998, 4.404, 21.076], [0.002, 5.693, 17.039], [0.017, 7.205, 18.953], [1.998, 8.623, 18.875], [1.998, 9.988, 16.885], [0.083, 5.899, 21.047], [0.015, 7.196, 23.141], [1.998, 8.602, 23.212], [1.998, 10.041, 21.051], [3.986, 11.356, 17.067], [3.978, 1.615, 18.96], [5.994, 2.979, 18.875], [5.994, 4.337, 16.877], [3.997, 0.334, 21.046], [3.98, 1.595, 23.142], [5.994, 2.953, 23.211], [5.994, 4.388, 21.051], [3.994, 5.693, 17.038], [3.978, 7.205, 18.953], [5.994, 8.59, 18.914], [5.994, 9.993, 16.932], [3.912, 5.899, 21.047], [3.981, 7.196, 23.141], [5.994, 8.581, 23.206], [5.994, 10.039, 21.064], [0.014, 11.451, 25.138], [0.016, 1.598, 27.129], [1.998, 3.029, 27.181], [1.998, 4.398, 25.157], [7.99, 0.359, 29.227], [0.026, 1.539, 31.344], [1.998, 2.949, 31.227], [1.998, 4.416, 29.238], [0.004, 5.781, 25.139], [0.015, 7.202, 27.133], [1.998, 8.608, 27.112], [1.998, 10.046, 25.158], [0.085, 5.917, 29.222], [0.022, 7.109, 31.349], [1.998, 8.505, 31.358], [1.998, 10.061, 29.273], [3.982, 11.451, 25.138], [3.98, 1.598, 27.129], [5.994, 2.957, 27.109], [5.994, 4.398, 25.158], [3.998, 0.359, 29.227], [3.97, 1.539, 31.344], [5.994, 2.865, 31.353], [5.994, 4.406, 29.266], [3.991, 5.781, 25.139], [3.981, 7.202, 27.133], [5.994, 8.586, 27.126], [5.994, 10.044, 25.162], [3.911, 5.917, 29.222], [3.974, 7.109, 31.349], [5.994, 8.459, 31.322], [5.994, 10.056, 29.271]]}, "run_times": ["r²SCAN+rVV10 relaxation of a strained layer in VASP, 2 runs (4 to 32 atoms): 64 to 733 s each on 16 vCPUs (AMD EPYC, Intel Xeon).", "r²SCAN and HSE06 levels of a strained layer in VASP, 2 runs (4 to 32 atoms): 69 to 3,494 s each on 16 vCPUs (AMD EPYC, Intel Xeon).", "r²SCAN levels of a strained layer, without and with spin–orbit coupling, in VASP, 2 runs (4 to 32 atoms): 46 to 639 s each on 16 vCPUs (AMD EPYC, Intel Xeon).", "r²SCAN relaxation of the superlattice in VASP (128 atoms): 2,479 s on 60 vCPUs (Intel Xeon)."]}